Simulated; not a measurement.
{"formula": "Cs2SnBr6", "space_group": "Fm-3m", "property": "relaxed structure and ground state", "method": {"name": "vdW-DF3-opt2", "program": "VASP 6.6.1", "in_general": "The crystal is relaxed with density functional theory in VASP, a plane-wave PAW code, using vdW-DF3-opt2, a nonlocal van der Waals functional, with spin. DFT starts from a learned potential's guess (PET-MAD or PET-OMat) where that lies near the starting structure, and from the starting structure too where the guess goes far. A few collinear magnetic orders are tried wherever a moment survives, and the relaxation keeps the starting symmetry unless such an order lowers it. All this is at 0 K, for perfectly ordered crystals, without zero-point energy, spin–orbit coupling or a Hubbard U. VASP gives the energies, forces and stresses, and our own optimiser moves the atoms and the cell, with the stress corrected for the finite cutoff."}, "structure": {"cell": {"a": 10.756}, "sites": [["Cs", "8c", 0.25, 0.25, 0.25], ["Sn", "4a", 0, 0, 0], ["Br", "24e", 0.2458, 0, 0]], "relaxed_in": "vdW-DF3-opt2", "starting_structure": "a calculated one from the Materials Project", "before_relaxation": {"space_group": "Fm-3m", "cell": {"a": 10.986}, "sites": [["Cs", "8c", 0.25, 0.25, 0.25], ["Sn", "4a", 0, 0, 0], ["Br", "24e", 0.2394, 0, 0]]}}, "values": {"volume_Å3_per_atom": 34.57, "density_g_per_cm3": 4.61, "formation_energy_eV_per_atom": -1.293, "band_gap_eV": 1.0, "least_direct_gap_eV": 1.0, "magnetic_order": "none"}, "notes_on_the_results": {"notes": ["Relaxed Cs₂SnBr₆: space group Fm-3m, 9 atoms in the primitive cell, 34.57 Å³ per atom, 4.61 g/cm³", "Neighbours: Cs has 12 Br at 3.80 Å [CsBr₁₂ cuboctahedron]. Sn has 6 Br at 2.64 Å [SnBr₆ octahedron]. Br has 1 Sn at 2.64 Å and 4 Cs at 3.80 Å.", "Formation energy: −1.293 eV per atom, from bcc Cs (space group Im-3m), white Sn (space group I4_1/amd; vdW-DF3-opt2 puts this form 13 meV per atom lower than grey Sn) and solid Br₂ (space group Cmce).", "Magnetism: no moments survive from a start with parallel spins.", "Band gap (vdW-DF3-opt2): 1.00 eV, direct, at Γ."]}, "run_times": {"this_calculation": ["VASP, vdW-DF3-opt2 single point, 2 runs (9 atoms): 29 s (16 k-points, spin-polarised, light settings) and 45 s (4×4×4 k-mesh) on 16 vCPUs (AMD EPYC).", "The learned potential PET-OMat, finite-difference Hessian to precondition DFT's relaxation (9 atoms): 12 s on 4 vCPUs (AMD EPYC).", "VASP, vdW-DF3-opt2 relaxation (9 atoms, 16 k-points, 5 steps): 2.6 min on 16 vCPUs (AMD EPYC).", "VASP, vdW-DF3-opt2 single point with band energies (9 atoms, 3×3×3 k-mesh, bands at 22 k-points): 63 s on 16 vCPUs (AMD EPYC).", "Together these used 80 vCPU-minutes."]}}